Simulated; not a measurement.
{"formula": "Ca2Pd6Sb", "space_group": "C2/m", "property": "electric field gradients and quadrupole couplings", "method": {"name": "r²SCAN", "program": "our DFT code", "known_error": "In our tests on 74 crystals, 83 quadrupole couplings of various elements lay typically 10% from the measured ones, and within 25% four times in five, though small ones can be far off."}, "notes": ["The gradients are for atoms at rest. Vzz is the tensor's principal value of largest size. A coupling is the size of eQVzz/h, for the isotope's tabulated quadrupole moment Q (Stone, IAEA, INDC(NDS)-0833, 2021). A site's number counts its element's sites in the structure's order.", "Spin–orbit coupling is left out, which can move the gradients at and beside Sb. In our tests it moved some heavy elements' by next to nothing, and Bi's in Bi₂Se₃ by over half."], "caution": "Some of these results are doubtful; see the notes after them.", "structure": {"cell": {"a": 9.91, "b": 5.695, "c": 6.275, "beta": 104.43}, "sites": [["Ca", "4i", 0.3586, 0, 0.1642], ["Pd", "4i", 0.1202, 0, 0.6817], ["Pd", "8j", 0.1391, 0.2614, 0.3203], ["Sb", "2a", 0, 0, 0]], "relaxed_in": "r²SCAN", "starting_structure": "a calculated one from the Alexandria database"}, "values": {"sites": {"Ca": {"Vzz_1e21_V_per_m2": 0.81, "asymmetry": 0.06, "isotope": "43Ca", "quadrupole_coupling_size_MHz": 0.799, "highest_NQR_line_MHz": 0.171}, "Pd1": {"Vzz_1e21_V_per_m2": -5.97, "asymmetry": 0.58, "isotope": "105Pd", "quadrupole_coupling_size_MHz": 95.3, "highest_NQR_line_MHz": 27.0}, "Pd2": {"Vzz_1e21_V_per_m2": -7.75, "asymmetry": 0.54, "isotope": "105Pd", "quadrupole_coupling_size_MHz": 124, "highest_NQR_line_MHz": 35.3}, "Sb": {"Vzz_1e21_V_per_m2": -12.4, "asymmetry": 0.43, "Vzz_axis": "along c", "isotope": "121Sb", "quadrupole_coupling_size_MHz": 163, "highest_NQR_line_MHz": 47.2}}}, "ground_state": {"method": "r²SCAN", "program": "our DFT code", "energy_above_hull_meV_per_atom": 31, "magnetic_order": "none"}, "notes_on_the_results": {"notes": ["By Löwdin's projections, Sb's p orbital along the axis of Vzz holds 1.17 electrons, and the two across it 1.10 each on average. These counts move charge from anions to cations, so they compare only between sites with like neighbours, and to about 0.03 electron. In our tests an imbalance of under 0.2 electron followed the gradient poorly.", "The gradient at Pd1 and Pd2 is what is left of large parts that cancel. In our repeats of gradients over 0.3 × 10²¹ V/m² that passed our other checks, our DFT code's and VASP's sizes differed by over a quarter at 3 of 36 sites of Pd and 12 of 55 of Pt.", "At Ca, Pd1 and Pd2, a coarser mesh of k-points may change the gradient by up to a quarter, or by 0.04 × 10²¹ V/m² where it is small."]}, "run_times": {"this_property": ["Our DFT code, r²SCAN single point with electric field gradients, 2 runs (9 atoms): 22 s (1,089 k-points) and 39 s (2,475 k-points) on 16 vCPUs (AMD EPYC).", "Our DFT code, r²SCAN single point (9 atoms, 540 k-points): 20 s on 16 vCPUs (AMD EPYC).", "Together these used 22 vCPU-minutes."]}}